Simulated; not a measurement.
{"formula": "CuGaSe2", "space_group": "I-42d", "property": "formation and cohesive energy", "units": {"formation energy": "eV per atom", "cohesive energy": "eV per atom"}, "notes": ["The measured volume is a single paper's, mostly at room temperature, and other papers' can differ from it by 1 or 2%.", "These energies are for 0 K, without zero-point motion, and without spin–orbit coupling unless their method names it.", "The starting structure is a measured one from the Crystallography Open Database, with 8 atoms in the primitive cell.", "A method without structure_from relaxed the crystal itself. Its time sums all of its runs on this crystal, with any search of magnetic orders. A method with structure_from starts from that ground state, whose runs its time leaves out, and so does one with relaxed_again_from, which then relaxes the crystal by its own method. Runs on elements and free atoms, which many crystals share, are mostly left out too. Machines differ, so like runs' times can differ severalfold. K-points are counted before symmetry."], "calculated": {"the local density approximation": [{"method": "LDA", "program": "our DFT code", "notes": ["Its PAW files were made for PBE, and in tests two programs' LDA formation energies typically differed by 0.01 eV per atom, and by 0.02 in oxides."], "values": {"formation energy": -0.454}, "volume_above_measured_percent": -4.5, "vCPU_hours": 0.11, "longest_run": "Our DFT code, LDA relaxation (8 atoms, 147 k-points, 5 steps): 29 s on 4 vCPUs (Intel Xeon)"}], "GGAs": [{"method": "AM05", "program": "VASP 6.6.1", "values": {"formation energy": -0.459}, "volume_above_measured_percent": -0.5}, {"method": "BLYP", "program": "our DFT code", "values": {"formation energy": -0.511}, "volume_above_measured_percent": 11.1, "vCPU_hours": 0.49, "longest_run": "Our DFT code, BLYP single point with band energies (8 atoms, 245 k-points, bands at 338 k-points): 55 s on 16 vCPUs (Intel Xeon)"}, {"method": "PBE", "program": "VASP 6.6.1", "values": {"formation energy": -0.477}, "volume_above_measured_percent": 4.3}, {"method": "PBE", "program": "our DFT code", "values": {"formation energy": -0.478}, "volume_above_measured_percent": 4.1, "vCPU_hours": 0.29, "longest_run": "Our DFT code, PBE single point (8 atoms, 75 k-points, spin-polarised): 37 s on 4 vCPUs (Intel Xeon)"}, {"method": "PBEsol", "program": "our DFT code", "values": {"formation energy": -0.456}, "volume_above_measured_percent": -1.3, "vCPU_hours": 0.14, "longest_run": "Our DFT code, PBEsol relaxation (8 atoms, 245 k-points, 5 steps): 40 s on 4 vCPUs (Intel Xeon)"}, {"method": "PBEsol", "program": "VASP 6.6.1", "values": {"formation energy": -0.455}, "volume_above_measured_percent": -1.1}, {"method": "revPBE", "program": "our DFT code", "values": {"formation energy": -0.448}, "volume_above_measured_percent": 6.9, "vCPU_hours": 0.42, "longest_run": "Our DFT code, revPBE relaxation (8 atoms, 5×5×5 k-mesh, 5 steps): 69 s on 4 vCPUs (Intel Xeon)"}, {"method": "RPBE", "program": "our DFT code", "values": {"formation energy": -0.442}, "volume_above_measured_percent": 8.0, "vCPU_hours": 0.27, "longest_run": "Our DFT code, RPBE single point (8 atoms, 200 k-points, spin-polarised, light settings): 30 s on 4 vCPUs (Intel Xeon)"}], "GGAs with dispersion forces": [{"method": "BEEF-vdW", "program": "VASP 6.6.1", "values": {"formation energy": -0.476}, "volume_above_measured_percent": 7.1}, {"method": "optB86b-vdW", "program": "VASP 6.6.1", "values": {"formation energy": -0.448}, "volume_above_measured_percent": 2.0}, {"method": "optB88-vdW", "program": "VASP 6.6.1", "values": {"formation energy": -0.474}, "volume_above_measured_percent": 4.2}, {"method": "PBE+D3", "program": "our DFT code", "values": {"formation energy": -0.429}, "volume_above_measured_percent": -0.2, "vCPU_hours": 0.12, "longest_run": "Our DFT code, PBE+D3 single point (8 atoms, 75 k-points, spin-polarised): 28 s on 4 vCPUs (Intel Xeon)"}, {"method": "rev-vdW-DF2", "program": "VASP 6.6.1", "values": {"formation energy": -0.456}, "volume_above_measured_percent": 2.5}, {"method": "revPBE+D3", "program": "our DFT code", "values": {"formation energy": -0.387}, "volume_above_measured_percent": -1.7, "vCPU_hours": 0.14, "longest_run": "Our DFT code, revPBE+D3 relaxation (8 atoms, 5×5×5 k-mesh, 5 steps): 31 s on 4 vCPUs (Intel Xeon)"}, {"method": "rVV10", "program": "VASP 6.6.1", "values": {"formation energy": -0.441}, "volume_above_measured_percent": 6.4}, {"method": "vdW-DF-cx", "program": "VASP 6.6.1", "values": {"formation energy": -0.433}, "volume_above_measured_percent": 0.4}, {"method": "vdW-DF2", "program": "VASP 6.6.1", "values": {"formation energy": -0.489}, "volume_above_measured_percent": 15.2}, {"method": "vdW-DF3-opt2", "program": "VASP 6.6.1", "values": {"formation energy": -0.452}, "volume_above_measured_percent": 1.9}], "meta-GGAs": [{"method": "LAK", "program": "VASP 6.6.1", "values": {"formation energy": -0.614}, "volume_above_measured_percent": 5.7}, {"method": "MS2", "program": "VASP 6.6.1", "values": {"formation energy": -0.431}, "volume_above_measured_percent": -0.4}, {"method": "OFR2", "program": "VASP 6.6.1", "notes": ["In our tests this functional took one or more elements, which it isn't run on, to energies that seem too low by over 0.1 eV per atom. A compound could do the same."], "values": {"formation energy": -0.507}, "volume_above_measured_percent": -1.5}, {"method": "revTPSS", "program": "VASP 6.6.1", "notes": ["In our tests this functional took one or more elements, which it isn't run on, to energies that seem too low by over 0.1 eV per atom. A compound could do the same."], "values": {"formation energy": -0.394}, "volume_above_measured_percent": 0.4}, {"method": "r²SCAN", "program": "our DFT code", "values": {"formation energy": -0.575, "cohesive energy": 3.52}, "volume_above_measured_percent": 0.3, "vCPU_hours": 0.2, "longest_run": "Our DFT code, r²SCAN single point with band energies (8 atoms, 147 k-points, bands at 90 k-points): 72 s on 4 vCPUs (Intel Xeon)"}, {"method": "r²SCAN", "program": "VASP 6.6.1", "values": {"formation energy": -0.575, "cohesive energy": 3.52}, "volume_above_measured_percent": 0.2}, {"method": "r²SCAN", "program": "ABINIT 10.8.3", "values": {"formation energy": -0.573}, "volume_above_measured_percent": 0.3}, {"method": "r²SCAN+D3", "program": "our DFT code", "values": {"formation energy": -0.556}, "volume_above_measured_percent": -1.4, "vCPU_hours": 0.18, "longest_run": "Our DFT code, r²SCAN+D3 single point with band energies (8 atoms, 147 k-points, bands at 90 k-points): 60 s on 4 vCPUs (Intel Xeon)"}, {"method": "r²SCAN+D4", "program": "our DFT code", "values": {"formation energy": -0.565}, "volume_above_measured_percent": -1.1, "vCPU_hours": 0.14, "longest_run": "Our DFT code, r²SCAN+D4 relaxation (8 atoms, 5×5×5 k-mesh, 4 steps): 31 s on 4 vCPUs (Intel Xeon)"}, {"method": "r²SCAN+rVV10", "program": "our DFT code", "values": {"formation energy": -0.561, "cohesive energy": 3.7}, "volume_above_measured_percent": -1.1, "vCPU_hours": 0.27, "longest_run": "Our DFT code, r²SCAN+rVV10 relaxation (8 atoms, 5×5×5 k-mesh, 4 steps): 2.1 min on 4 vCPUs (Intel Xeon)"}, {"method": "r²SCAN-L", "program": "VASP 6.6.1", "notes": ["In our tests this functional took one or more elements, which it isn't run on, to energies that seem too low by over 0.1 eV per atom. A compound could do the same."], "values": {"formation energy": -0.526}, "volume_above_measured_percent": 1.7}, {"method": "SCAN", "program": "VASP 6.6.1", "values": {"formation energy": -0.512}, "volume_above_measured_percent": -0.3}], "hybrid functionals": [{"method": "B3LYP", "program": "our DFT code", "values": {"formation energy": -0.65}, "volume_above_measured_percent": 7.1, "vCPU_hours": 5.0, "longest_run": "Our DFT code, B3LYP relaxation (8 atoms, 128 k-points, 5 steps): 5.1 min on 16 vCPUs (AMD EPYC)"}, {"method": "HSE06", "program": "our DFT code", "values": {"formation energy": -0.636}, "volume_above_measured_percent": 1.8, "vCPU_hours": 2.0, "longest_run": "Our DFT code, HSE06 relaxation (8 atoms, 75 k-points, 4 steps): 1.8 min on 16 vCPUs (Intel Xeon)"}, {"method": "HSE06+D3", "program": "our DFT code", "values": {"formation energy": -0.594}, "volume_above_measured_percent": -2.7, "vCPU_hours": 3.4, "longest_run": "Our DFT code, HSE06+D3 single point (8 atoms, 75 k-points, spin-polarised): 3.1 min on 16 vCPUs (Intel Xeon)"}, {"method": "HSEsol", "program": "our DFT code", "values": {"formation energy": -0.636}, "volume_above_measured_percent": -1.8, "vCPU_hours": 3.1, "longest_run": "Our DFT code, HSEsol relaxation (8 atoms, 75 k-points, 4 steps): 4.2 min on 16 vCPUs (Intel Xeon)"}, {"method": "PBE0", "program": "our DFT code", "values": {"formation energy": -0.646}, "volume_above_measured_percent": 1.6, "vCPU_hours": 2.1, "longest_run": "Our DFT code, PBE0 relaxation (8 atoms, 75 k-points, 4 steps): 1.9 min on 16 vCPUs (Intel Xeon)"}, {"method": "r²SCAN0", "program": "our DFT code", "values": {"formation energy": -0.715}, "volume_above_measured_percent": -0.2, "vCPU_hours": 6.2, "longest_run": "Our DFT code, r²SCAN0 single point (8 atoms, 75 k-points, spin-polarised): 11 min on 16 vCPUs (Intel Xeon)"}, {"method": "r²SCANh", "program": "our DFT code", "values": {"formation energy": -0.632}, "volume_above_measured_percent": 0.0, "vCPU_hours": 3.7, "longest_run": "Our DFT code, r²SCANh single point (8 atoms, 75 k-points, spin-polarised): 4.7 min on 16 vCPUs (Intel Xeon)"}]}}